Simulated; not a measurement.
{"formula": "TcOs", "space_group": "P-6m2", "property": "Bader charges", "method": {"name": "r²SCAN, with Bader's analysis of the density", "program": "our DFT code", "known_error": "In our tests on over 100 crystals, our DFT code's and VASP's mean charges of an element differed by 0.01 e in the median, and by about 0.3 e at most, in perchlorates, where our DFT code's match a calculation with all the electrons."}, "notes": ["A Bader charge is not an oxidation state: in a salt it's usually smaller, and in an alloy it also counts how the atoms share the space.", "Our own script averages the atoms' charges, and gives any maximum of the density on a bond between two like atoms of a non-metal or metalloid to those atoms.", "Electrons between the atoms, as in an electride, count as an atom's unless the density has a maximum there.", "The values leave out spin–orbit coupling."], "values": {"mean_charges_e": {"Tc": 0.28, "Os": -0.28}, "mean_basin_volumes_Å3": {"Tc": 13.1, "Os": 15.0}}, "structure": {"cell": {"a": 2.737, "c": 4.339}, "sites": [["Tc", "1a", 0, 0, 0], ["Os", "1d", "1/3", "2/3", 0.5]], "relaxed_in": "r²SCAN", "starting_structure": "a calculated one, made by putting other elements into a structure from the Materials Project or the Crystallography Open Database and relaxing it with the learned potential PET-OMat"}, "ground_state": {"method": "r²SCAN", "program": "our DFT code", "energy_above_hull_meV_per_atom": 9, "magnetic_order": "none"}, "notes_on_the_results": {"notes": ["The remaining notes are on the crystal's structure and ground state.", "The crystal lies 9 meV per atom above another structure of this formula, one from OQMD in space group Pmma."]}, "run_times": {"this_property": ["Our DFT code, r²SCAN single point with Bader charges (2 atoms, 8,640 k-points): 17 s on 4 vCPUs (Intel Xeon)."]}}